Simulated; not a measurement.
{"formula": "ScMoB2", "space_group": "Amm2", "property": "optical response and colour of a metal", "method": {"name": "r²SCAN", "program": "dft", "known_error": "In our tests on 21 metals, its reflectance near 633 nm missed the measured one by 4 percentage points in the median, but by 19 to 28 in copper, TiN and AuAl₂, and in an earlier test by 38 in VN."}, "notes": ["The spectrum is that of independent particles, without local fields or spin–orbit coupling. The free electrons' damping isn't calculated, but taken as 0.1 eV. The transitions between bands are smeared by 0.1 eV, and their lifetimes, which would smooth peaks and dips, are left out.", "A reflectance is a flat surface's at normal incidence, and the colour is that of its mirror reflection in daylight. They and ε are means over polarisations. The film is free-standing and has that mean ε, and the sunlight is AM1.5G. The sphere is far smaller than the wavelength, and a value for a range is a mean over photon energy. The dip is the lowest clear local minimum from 390 to 750 nm, and its place is only rough.", "The lowest plasmon is taken as the first energy at which ε₁ rises through zero with an ε₂ under 2, or under 5 if that zero is sharp. The strongest peak of energy loss can lie far higher. Over 8 eV ε₁ often grazes zero, so the plasmon can be many eV wide, and another zero could have counted. Its energy hasn't been tested against measurement."], "values": {"unscreened_plasma_energy_of_free_electrons_eV": 4.44, "least_unscreened_plasma_energy_over_polarisations_eV": 2.55, "polarisation_of_plasmon_and_onset": "along a", "lowest_plasmon_eV": 20.89, "interband_onset_eV": null, "reflectance_percent": {"450 nm": 44, "550 nm": 45, "633 nm": 48, "650 nm": 49}, "permittivity_at_633_nm": {"ε1": 12, "ε2": 17}, "dip_in_reflectance": {"wavelength_nm": 500, "reflectance_percent": 44}, "interband_ε2": {"0.5 eV": 21, "0.75 eV": 7.9, "1 eV": 2.8, "1.25 eV": 5.7, "1.5 eV": 12, "2 eV": 17, "3 eV": 18, "5 eV": 12}, "colour_CIELAB": {"L*": 73, "a*": 2, "b*": 1, "C*": 3}, "sunlight_absorbed_by_an_opaque_piece_percent": 50, "daylight_through_a_10_nm_film_percent": 25, "width_of_hyperbolic_range_eV": 0.61, "absorption_of_a_small_sphere_in_water_um2_per_um3": {"400 to 700 nm": 11, "700 to 1350 nm": 4.4}, "mean_interband_ε2_from_800_to_2500_nm": 8.6}, "structure": {"cell": {"a": 3.107, "b": 3.258, "c": 9.015}, "sites": [["Sc", "2a", 0, 0, 0], ["Mo", "2b", 0.5, 0, 0.2892], ["B", "2a", 0, 0, 0.7134], ["B", "2b", 0.5, 0, 0.6089]], "relaxed_in": "r²SCAN", "starting_structure": "a calculated one, made by putting other elements into a structure from the Materials Project or the Crystallography Open Database and relaxing it with the learned potential PET-OMat"}, "ground_state": {"method": "r²SCAN", "program": "dft", "energy_above_hull_meV_per_atom": 53, "magnetic_order": "none"}, "notes_on_the_results": {"notes": ["The free electrons' plasma energy is 4.44 eV (6.4 along a, 3.4 along b and 2.6 along c). The plasmon is given for light polarised along a, where the crystal conducts best. That polarisation's ε₁ first rises through zero at 2.11 eV, but with an ε₂ of 9.0 that is too damped to count as a plasmon. The lowest zero that is sharp, or has little loss, is the plasmon at 20.89 eV.", "Up to 8 eV, the mean ε₂ of the transitions between bands has a local peak of 20 at 3.2 eV. For light polarised along a, the ε₂ of the transitions between bands is already over 1 at 0.3 eV, the lowest energy that is looked at, so no onset is given. A clear window, in which it stays under 1 just above the plasmon, is looked for only where the plasmon lies under 5 eV.", "At 633 nm, by axis, ε is −1.0 + 10i along a, 19 + 22i along b and 18 + 19i along c. Depending on the polarisation, it reflects 45% along a, 51% along b and 48% along c, a contrast of 6 points.", "The absorption of a small sphere of it in water has no strong, clear peak between 0.5 and 5 eV, but rises to 43 μm² per μm³ by 5 eV. The sphere's plasmon needs ε₁ near −3.5 and a small ε₂.", "From 0.75 eV to 1.36 eV the crystal is hyperbolic: ε₁ is negative for one polarisation and positive for another, and in both larger in size than ε₂. The loss matters least at 0.96 eV, where ε is −40 + 9.0i along a, 15 + 4.1i along b and 14 + 2.5i along c. Its lower end is set by the positive ε₁, and just beyond it ε is 5.5 + 5.8i along c. Its upper end is set by the negative ε₁, and just beyond it ε is −7.5 + 7.6i along a."]}, "run_times": {"this_property": ["r²SCAN single point with independent-particle optics (4 atoms, 1,350 k-points, 675-point k-mesh for the optics, 42 bands, k·p interpolation between the k-points): 34 s on 4 vCPUs (AMD EPYC)."]}}